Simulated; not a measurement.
{"title": "A matched pair for the selective deposition of Mo: MoCl₅, with PhCOOH as the inhibitor, on Mo(110) and on Si₃N₄", "precursor": "MoCl₅ [molybdenum pentachloride]", "inhibitor": "PhCOOH [benzoic acid]", "series": ["Selective deposition: MoCl₅ [molybdenum pentachloride], after each inhibitor, on two surfaces. The first is bare Mo(110), and the second is amorphous Si₃N₄ with 4.3 NH₂ and 4.3 NH per nm²"], "method": "Plane-wave PAW DFT, on periodic slabs. Learned potentials quenched any glass and proposed the poses and paths, and r²SCAN+rVV10 refined the lowest, so it gives the structures, bond lengths and charges. The other functionals' energies are single points on those structures, with hybrids only where the slab has a gap. A lower pose or path may exist, and only a few sorts of first reaction were searched. On a layer those were up to three sorts at what is left of the surface, and one attack on the inhibitor.", "known_errors": "Such calculations failed our test of whether they predict a measured selectivity. A kinetic rule, which we fixed beforehand, turned their energies into a call of growth on one surface, on the other, or with no selectivity. It was right for 22 of 50 published cases (44%), where always saying “no selectivity” is right for 25. Of the 25 selective cases it got 6 and had 3 backwards, and it called 9 of the other 25 selective. Where all the functionals agreed it was right for 19 of 38. On 24 further cases it got 11, as does that same guess. This tests the slabs, the energies and that rule together, and says nothing of any one energy's accuracy. The simpler comparisons of rates that are given here weren't tested themselves, and neither they nor the methods' agreement should be read as a forecast of whether or where a film grows. Each surface is one small, ideal patch, which is taken to stay as it is. A rate is that of the most reactive site that was found, however scarce, so a face with few such sites can seem as reactive as one with many. Steps, grain boundaries, dirt, later reactions, the precursor's decomposition in the gas and the growth of nuclei are left out, so a ratio of first steps' rates isn't a film's selectivity. This method's transition states missed our check against measurements: r²SCAN+rVV10 put 18 of 19, mostly of small molecules on silicon and metals, lower against the gas than experiments do, and was off by 0.38 eV on average (76% of their mean size, or 3.7 decades in a rate at 250 °C), and rev-vdW-DF2 by 0.30 eV (59%). A second check judged r²SCAN+rVV10's mean errors by pass marks that we fixed beforehand. Its measurements are mostly of small molecules, and its desorptions mostly of weakly bound ones, near 200 K. The 55 free-energy barriers to desorption from metals were 22% off, mostly too high, which passes, but is no better than guessing one value for all (rev-vdW-DF2 was 30% off, mostly too low, and misses). Without Au and Ag r²SCAN+rVV10's error is 32%, which would miss. The 31 on bare oxides and graphite were 18% off, which passes (rev-vdW-DF2 was 29% off, and misses). The 20 prefactors of desorption were 1.5 decades off, mostly too high, which only just passes, but is no better than guessing one value for all. The 16 free-energy barriers to a first reaction on metals were 26% off, mostly too low, which misses (rev-vdW-DF2 was 26% off, mostly too low, and misses). The 14 free-energy barriers to a layer's decomposition on metals were 51% off, mostly too high, which misses, and is no better than guessing one value for all (rev-vdW-DF2 was 50% off, and misses). The worst was four times too high, in a perfect layer that left its fragments no free site, and 3 more layers gave no value. The 10 chances that a precursor reacts at a collision were 4.2 decades off, too high in 8, which misses, and is no better than guessing one value for all (rev-vdW-DF2 was 4.0 decades off, too high in 8, and misses). About half of those references are our estimates from the dose that saturates a face, whereas the calculation is for its best site. The 12 chances that H₂ or CH₄ reacts at a collision with a metal were 1.6 decades off, too high in 12, which passes (rev-vdW-DF2 was 1.0 decades off, too high in 10, and passes). The 43 full layers' densities were 27% off, which misses. On metals the outcome was right for 42 of 43 molecules that react on heating, and 18 of 27 that leave whole, which misses. Another 5 of its slowest cases hadn't ended. No rate was checked for a precursor of Mo, Ru or Hf, on a native oxide, or for any precursor on a layer. The Si₃N₄ slab isn't in its lowest form. The values here count from the slab as it was prepared, unless they say otherwise.", "definitions": "Energies are electronic ones, in eV, with no zero-point term. A binding energy, a top and a reaction energy count from the surface and the molecule apart, and are negative where they lie lower. A reaction's top is its highest saddle, or what stands in for one, and its products may lie higher still. Its barrier is that top above the whole molecule's bound state, as it's given. No barrier was searched between that state and the gas or a path's start, so the desorption barrier is taken as the binding's size. A reaction's values are those of the site where its path was followed, and its product may lie lower at another. A table of the fastest reaction's rates takes each method's own fastest at each temperature. But on a layer each reaction's way in from the gas was followed too, and gives the top where it's the harder step. A layer's loss counts from the intact layer, with any co-reactant apart. It's that of one of the better-held molecules, so a weaker one may go sooner, and the last ones later. A method that has no value for it is given r²SCAN+rVV10's in the fates. Those and the uptakes are a freshly dosed layer's, before any co-reactant. A star marks what is bound to the surface, and ·H a molecule or ligand that has taken up a hydrogen.", "rates": {"about": "Rates are by transition-state theory, from each named method's energies on r²SCAN+rVV10's structures, with a value for each temperature. The spread is the range of the methods' logarithms. rev-vdW-DF2 and optB88-vdW are close kin, so their agreement shows little. Gases are ideal, with their translation, rigid rotation, symmetry number and spin. Calculated vibrations are r²SCAN+rVV10's harmonic ones, of the whole molecule and of the surface's light atoms that it engages. A small imaginary one counts as real, and any under 50 cm⁻¹ is raised to that. Vibrations from the clean face are r²SCAN+rVV10's harmonic ones for the same sort of state without the inhibitor, so they leave out any entropy that crowding takes. Estimated vibrations come from a rule of ours, which turns a gas's rigid motions into soft vibrations and is fitted to calculated ones, so their prefactors are only typical ones. On 919 calculated states, most of them outside that fit, it misses the free energy's thermal part by 12% on average (about 13-fold in a rate at 280 °C), and by far more with bulky ligands, so it's shifted to match a like calculated state where there is one. Every site is taken to cover 0.2 nm², to match the calculated one, to ignore its neighbours and to trap each molecule that strikes it while it's empty. Desorption follows from that by detailed balance. “At once” marks a constant over kT/h, about 10¹³ s⁻¹, where this theory fails and no spread is given. A reaction's rate is how fast an unreacted site is converted for good, if that were its only reaction. A product can fall back until its by-product leaves, or until a further step uses it up, which is assumed to take a second. Only the time that a site spends unreacted is counted, so a rate can exceed that step's. A reaction with no barrier, whose product lies below the bound molecule, is taken straight from the gas, with no wait as that molecule, so its rate is an upper limit. A layer's group that leaves as a molecule counts as lost only once it's in the gas. An H atom that splits off an arriving molecule on a metal is assumed not to return. The rate includes the wait for a molecule, so it can't exceed the collisions, and methods that all reach that limit may still differ on the barrier. Tunnelling, other conformers and a weakly bound molecule's free gliding are left out, so the spread isn't the whole error. These are single steps on an ideal face, and not rates of growth.", "celsius": [250, 400, 550], "pressures_Pa": {"inhibitor": 100}}, "surfaces": {"Mo(110)": {"is": "bare Mo(110)", "work_function_eV": {"r²SCAN+rVV10": 4.74}}, "Si₃N₄": {"is": "amorphous Si₃N₄ with 4.3 NH₂ and 4.3 NH per nm²", "note": "This is one patch of 1.2 nm² of one glass, whose sites differ from each other and from other patches'. Its top has tetrahedra that share an edge, which may be unusually reactive.", "slab's_band_edges_from_the_vacuum_eV": {"r²SCAN+rVV10": {"highest_filled": -4.53, "lowest_empty": -0.76}, "HSE06-D3(BJ)": {"highest_filled": -5.15, "lowest_empty": -0.75}}}}, "precursor_on_the_clean_surfaces": {"Mo(110)": {"cell": "1.12 nm², 64 atoms before the gas, 3×3 k-points and 510 eV", "doubts": ["Some of these results are doubtful; see the notes after them."], "whole_molecule": {"held_by": "4 bonds between its Mo and the face's Mo and 8 bonds between its Cl and the face's Mo", "shortest_distances_Å": {"its Mo to the face's Mo": 2.58, "its Cl to the face's Mo": 2.41}, "its_most_stretched_bond": "Mo–Cl, by 16%", "bader_charge_of_the_bound_molecule_e": -1.8, "binding_energy_eV": {"r²SCAN+rVV10": -6.78, "rev-vdW-DF2": -6.31, "optB88-vdW": -6.23, "spread": "0.55 eV (8%)"}, "vibrations": "calculated", "desorption": {"log10_prefactor_per_second_at_400_C": 17.4, "log10_rate_constant_per_second": {"r²SCAN+rVV10": [-46.6, -32.3, -23.3], "rev-vdW-DF2": [-42.0, -28.8, -20.4], "optB88-vdW": [-41.3, -28.2, -19.9], "spread": [5.3, 4.1, 3.4]}}}, "fastest_reaction_by_r²SCAN+rVV10_at_400_C": {"equation": "MoCl₅ → MoCl₄* + Cl*", "doubts": ["Some of these results are doubtful; see the notes after them."], "sort": "scission of its Mo–Cl bond", "bader_charge_of_the_gas's_atoms_at_its_end_e": -2.19, "reaction_energy_eV": {"r²SCAN+rVV10": -7.56, "rev-vdW-DF2": -6.98, "optB88-vdW": -6.85, "spread": "0.71 eV (9%)"}, "vibrations": "calculated", "notes_on_the_results": {"doubts": ["No barrier was found on the path to its product, so its rate is an upper limit."]}}, "notes_on_the_results": {"doubts": ["The search for poses also met a reacted state (MoCl₅ → MoCl₃* + Cl* + Cl*) at about -7.7 eV in r²SCAN+rVV10, below the bound molecule and every product on the surface that is given. No path to it is given, so the molecule may be held more firmly than these values and rates suggest."]}}, "Si₃N₄": {"cell": "1.16 nm², 105 atoms before the gas, 1×1 k-points and 510 eV", "doubts": ["Some of these results are doubtful; see the notes after them."], "whole_molecule": {"held_by": "1 bond between its Mo and the face's N and 2 hydrogen bonds between its Cl and the face's H", "shortest_distances_Å": {"its Mo to the face's N": 1.88, "its Cl to the face's H": 2.08}, "its_most_stretched_bond": "Mo–Cl, by 10%", "bader_charge_of_the_bound_molecule_e": -0.68, "binding_energy_eV": {"r²SCAN+rVV10": -2.49, "rev-vdW-DF2": -2.27, "optB88-vdW": -2.47, "HSE06-D3(BJ)": -2.83, "spread": "0.56 eV (22%)"}, "vibrations": "calculated", "desorption": {"log10_prefactor_per_second_at_400_C": 18.3, "log10_rate_constant_per_second": {"r²SCAN+rVV10": [-4.3, 0.8, 3.9], "rev-vdW-DF2": [-2.2, 2.4, 5.2], "optB88-vdW": [-4.1, 0.9, 4.1], "HSE06-D3(BJ)": [-7.5, -1.8, 1.9], "spread": [5.3, 4.2, 3.3]}}}, "fastest_reaction_by_r²SCAN+rVV10_at_400_C": {"equation": "N–H* + MoCl₅ → N–MoCl₄* + HCl", "sort": "exchange of its Cl with the face's N–H", "lengths_at_its_top_Å": {"N–H, parting": 3.25, "Mo–Cl, parting": 3.53, "Mo–N, forming": 1.92}, "vibrations": "calculated", "log10_prefactor_per_second_at_400_C": 12.4, "notes_on_the_results": {"doubts": ["At its path's end the HCl has given its proton to another atom, so its desorption energy includes its forming again."]}}, "other_reactions": [{"equation": "MoCl₅ → MoCl₅*, with new covalent bonds", "r²SCAN+rVV10": {"reaction_energy_eV": -1.59}, "notes_on_the_results": {"doubts": ["At 400 °C its product mostly falls back."]}}], "notes_on_the_results": {"doubts": ["One of the face's protons moved to, or well towards, another atom under the bound molecule. The binding includes that, and no barrier to it was searched for."]}}}, "inhibitor_on_the_clean_surfaces": {"Mo(110)": {"cell": "1.12 nm², 64 atoms before the gas, 3×3 k-points and 540 eV", "whole_molecule": {"held_by": "12 bonds between its C and the face's Mo and 2 bonds between its O and the face's Mo", "shortest_distances_Å": {"its C to the face's Mo": 2.19, "its O to the face's Mo": 2.07}, "its_most_stretched_bond": "O–C, by 9%", "bader_charge_of_the_bound_molecule_e": -1.68, "binding_energy_eV": {"r²SCAN+rVV10": -4.24, "rev-vdW-DF2": -3.78, "optB88-vdW": -3.52, "spread": "0.72 eV (17%)"}, "vibrations": "calculated", "desorption": {"log10_prefactor_per_second_at_400_C": 19.5, "log10_rate_constant_per_second": {"r²SCAN+rVV10": [-21.6, -12.4, -6.6], "rev-vdW-DF2": [-17.1, -8.9, -3.8], "optB88-vdW": [-14.7, -7.0, -2.2], "spread": [6.9, 5.4, 4.4]}}}, "fastest_reaction_by_r²SCAN+rVV10_at_400_C": {"equation": "PhCOOH → C₇H₅O₂* + H*, by O–H scission", "sort": "scission of its O–H bond", "lengths_at_its_top_Å": {"O–H, parting": 1.26}, "bader_charge_of_the_gas's_atoms_at_its_end_e": -2.44, "vibrations": "calculated", "log10_prefactor_per_second_at_400_C": 13.0}, "other_reactions": [{"equation": "PhCOOH → C₇H₅O₂* + H*, by C–H scission"}]}, "Si₃N₄": {"cell": "1.16 nm², 105 atoms before the gas, 1×1 k-points and 540 eV", "whole_molecule": {"held_by": "1 hydrogen bond between its H and the face's N and 2 hydrogen bonds between its O and the face's H", "shortest_distances_Å": {"its H to the face's N": 1.52, "its O to the face's H": 1.91}, "its_most_stretched_bond": "O–H, by 11%", "bader_charge_of_the_bound_molecule_e": -0.1, "binding_energy_eV": {"r²SCAN+rVV10": -1.18, "rev-vdW-DF2": -1.09, "optB88-vdW": -1.27, "HSE06-D3(BJ)": -1.24, "ωB97M-V": -1.13, "spread": "0.18 eV (15%)"}, "vibrations": "calculated", "desorption": {"log10_prefactor_per_second_at_400_C": 18.1, "log10_rate_constant_per_second": {"r²SCAN+rVV10": [7.4, 9.8, 11.3], "rev-vdW-DF2": [8.2, 10.5, 11.8], "optB88-vdW": [6.5, 9.1, 10.7], "HSE06-D3(BJ)": [6.8, 9.4, 10.9], "ωB97M-V": [7.8, 10.1, 11.6], "spread": [1.7, 1.1]}}}, "fastest_reaction_by_r²SCAN+rVV10_at_400_C": {"equation": "NH₂* + PhCOOH → C₇H₅O₂* + NH₃", "sort": "condensation of its O–H with the face's N–H group", "lengths_at_its_top_Å": {"O–H, parting": 2.55, "H–N, forming": 1.01, "Si–O, forming": 1.71}, "desorption_barrier_of_the_by_product_eV": {"r²SCAN+rVV10": 0.59, "rev-vdW-DF2": 0.54, "optB88-vdW": 0.57, "HSE06-D3(BJ)": 0.58, "ωB97M-V": 0.54, "spread": "0.05 eV (8%)"}, "vibrations": "calculated", "log10_prefactor_per_second_at_400_C": 12.8}, "other_reactions": [{"equation": "PhCOOH → C₇H₅O₂* + H*", "notes_on_the_results": {"doubts": ["No barrier was found.", "At 400 °C its product mostly falls back."]}}, {"equation": "PhCOOH → C₇H₅O₂* + H*, by O–H scission, opening one of the face's Si–N bonds", "doubts": ["Some of these results are doubtful; see the notes after them."], "notes_on_the_results": {"doubts": ["At 400 °C its product mostly falls back.", "One of its bonds parts where no saddle was located, so its saddle is that of another stage."]}}]}}, "inhibitor_layers": {"Mo(110)": {"form": "a layer of C₇H₅O₂ from PhCOOH, held by O–Mo and C–Mo bonds (PhCOOH → C₇H₅O₂* + ½ H₂)", "molecules_in_the_cell": 3, "molecules_per_nm2": 2.0, "height_Å": 2.8, "bonds_to_the_face": {"O–Mo": {"for_each_molecule": 3.0, "mean_Å": 2.2}, "C–Mo": {"for_each_molecule": 12.3, "mean_Å": 2.47}}, "share_of_the_face_hidden_from_above": 0.86, "widest_opening_from_above_Å": 2.1, "widest_opening_with_one_missing_Å": 7.2, "energy_of_adding_the_first_eV": {"r²SCAN+rVV10": -4.79, "rev-vdW-DF2": -4.42, "optB88-vdW": -4.21, "spread": "0.58 eV (12%)"}}, "Si₃N₄": {"form": "a layer of C₇H₅O₂ from PhCOOH, held by O–Si bonds, in place of some of the face's NH₂ (PhCOOH + NH₂* → C₇H₅O₂* + NH₃)", "molecules_in_the_cell": 5, "molecules_per_nm2": 4.3, "height_Å": 5.5, "bonds_to_the_face": {"O–Si": {"for_each_molecule": 1.0, "mean_Å": 1.67}}, "hydrogen_bonds": {"the face's N–H to its O": {"for_each_molecule": 0.4, "mean_Å": 2.0}}, "share_of_the_face_hidden_from_above": 0.97, "widest_opening_from_above_Å": 0.7, "widest_opening_with_one_missing_Å": 2.5, "face's_protons_left_in_the_cell": {"N–H": 5}, "energy_of_adding_the_first_eV": {"r²SCAN+rVV10": -0.93, "rev-vdW-DF2": -0.85, "optB88-vdW": -1.02, "HSE06-D3(BJ)": -0.96, "ωB97M-V": -1.01, "spread": "0.17 eV (18%)"}, "loss_by_heat": {"equation": "C₇H₅O₂* + H* → PhCOOH", "doubts": ["Some of these results are doubtful; see the notes after them."], "reaction_energy_with_the_by_product_in_the_gas_eV": {"rev-vdW-DF2": 3.15, "HSE06-D3(BJ)": 3.49, "ωB97M-V": 3.85}, "vibrations": "calculated", "log10_rate_per_molecule_per_second": {"r²SCAN+rVV10": [-14.4, -7.0, -2.4], "rev-vdW-DF2": [-10.3, -3.9, -0.2], "optB88-vdW": [-14.5, -7.0, -2.4], "HSE06-D3(BJ)": [-13.6, -6.4, -2.0], "ωB97M-V": [-17.1, -9.0, -4.0], "spread": [6.8, 5.1, 3.8]}, "notes_on_the_results": {"doubts": ["Its saddle is very loose, or another motion's.", "The layer is crowded, in that its weakest molecule gains 0.3 eV less than a lone one in r²SCAN+rVV10. Any one molecule's loss can relieve that, so a fast loss may only thin the layer."]}}}}, "precursor_on_a_full_layer": {"Mo(110)": {"whole_molecule": {"held_by": "bonding of its Cl to the face's Mo", "shortest_distances_Å": {"its Cl to the face's Mo": 2.5}, "height_of_its_Mo_above_the_undisturbed_layer's_highest_heavy_atom_Å": 2.9, "bader_charge_of_the_bound_molecule_e": -0.76, "binding_energy_eV": {"r²SCAN+rVV10": -2.46, "rev-vdW-DF2": -1.95, "optB88-vdW": -2.14, "spread": "0.51 eV (21%)"}, "vibrations": "estimated", "desorption": {"log10_prefactor_per_second_at_400_C": 18.1, "log10_rate_constant_per_second": {"r²SCAN+rVV10": [-4.3, 0.7, 3.8], "rev-vdW-DF2": [0.5, 4.5, 6.9], "optB88-vdW": [-1.3, 3.1, 5.8], "spread": [4.8, 3.8, 3.1]}}}, "other_reactions": [{"equation": "MoCl₅ → MoCl₄* + Cl*", "doubts": ["Some of these results are doubtful; see the notes after them."], "r²SCAN+rVV10": {"reaction_energy_eV": -1.92}, "notes_on_the_results": {"doubts": ["No barrier was found.", "At 400 °C its product mostly falls back.", "That nothing hinders its way from the gas is the learned potential's finding alone."]}}]}, "Si₃N₄": {"cell": "1.16 nm², with 160 atoms in the slab and its layer, 1×1 k-points and a cutoff of 540 eV", "not_searched": ["The clean face's reaction MoCl₅ → MoCl₅*, with new covalent bonds wasn't searched here."], "whole_molecule": {"held_by": "no bond or hydrogen bond, going by distances", "shortest_distances_Å": {"its Cl to an inhibitor's H": 2.84}, "height_of_its_Mo_above_the_undisturbed_layer's_highest_heavy_atom_Å": 2.0, "bader_charge_of_the_bound_molecule_e": -0.27, "binding_energy_eV": {"rev-vdW-DF2": -0.59, "optB88-vdW": -0.83, "HSE06-D3(BJ)": -0.56}, "vibrations": "estimated", "desorption": {"log10_prefactor_per_second_at_400_C": 16.5, "log10_rate_constant_per_second": {"r²SCAN+rVV10": [11.5, 12.7, "at once"], "rev-vdW-DF2": [12.2, "at once", "at once"], "optB88-vdW": [11.5, 12.4], "HSE06-D3(BJ)": [12.5, "at once", "at once"]}}}, "fastest_reaction_by_r²SCAN+rVV10_at_400_C": {"equation": "N–H* + MoCl₅ → N–MoCl₄* + HCl", "doubts": ["Its way in between the inhibitors wasn't followed all the way from the gas, and may have a higher point.", "Some of these results are doubtful; see the notes after them."], "sort": "exchange of its Cl with the face's N–H", "lengths_at_its_top_Å": {"N–H, parting": 3.12, "Mo–Cl, parting": 2.54, "Mo–N, forming": 1.93}, "reaction_energy_with_the_by_product_in_the_gas_eV": {"r²SCAN+rVV10": 1.82, "rev-vdW-DF2": 2.01, "optB88-vdW": 1.79, "HSE06-D3(BJ)": 1.58, "spread": "0.43 eV (24%)"}, "desorption_barrier_of_the_by_product_eV": {"r²SCAN+rVV10": 0.31, "rev-vdW-DF2": 0.24, "optB88-vdW": 0.29, "HSE06-D3(BJ)": 0.22, "spread": "0.09 eV (29%)"}, "vibrations": "from the clean face and estimated", "log10_prefactor_per_second_at_400_C": 10.7, "notes_on_the_results": {"doubts": ["Its saddle wasn't followed down to the reactants and the products.", "At its path's end the by-product is still bonded to a five-fold atom, so that is only an intermediate, and a higher saddle may follow."]}}}}, "precursor_on_a_layer_with_one_molecule_missing": {"Mo(110)": {"not_searched": ["No further reaction was searched, since in the learned potential the precursor reacts freely with the face itself.", "The products of scission of its Mo–Cl bond didn't keep their bonds as DFT relaxed them."], "whole_molecule": {"held_by": "bonding of its Mo to the face's Mo and bonding of its Cl to the face's Mo", "shortest_distances_Å": {"its Mo to the face's Mo": 2.51}, "height_of_its_Mo_above_the_undisturbed_layer's_highest_heavy_atom_Å": -0.3, "bader_charge_of_the_bound_molecule_e": -2.12, "binding_energy_eV": {"r²SCAN+rVV10": -6.78, "rev-vdW-DF2": -6.2, "optB88-vdW": -6.1, "spread": "0.68 eV (10%)"}, "vibrations": "estimated", "desorption": {"log10_prefactor_per_second_at_400_C": 18.1, "log10_rate_constant_per_second": {"r²SCAN+rVV10": [-46.0, -31.7, -22.6], "rev-vdW-DF2": [-40.3, -27.3, -19.1], "optB88-vdW": [-39.4, -26.6, -18.4], "spread": [6.6, 5.1, 4.2]}}}, "fastest_reaction_by_r²SCAN+rVV10_at_400_C": {"equation": "MoCl₅ → its products* (Mo–Cl parted)", "doubts": ["Some of these results are doubtful; see the notes after them."], "sort": "the reaction of a pose as DFT relaxed it", "reaction_energy_eV": {"r²SCAN+rVV10": -7.51, "rev-vdW-DF2": -6.91, "optB88-vdW": -6.82, "spread": "0.69 eV (9%)"}, "vibrations": "estimated", "notes_on_the_results": {"doubts": ["No barrier was found on the path to its product, so its rate is an upper limit.", "That nothing hinders its way from the gas is the learned potential's finding alone."]}}}, "Si₃N₄": {"cell": "1.16 nm², with 149 atoms in the slab and its layer, 1×1 k-points and a cutoff of 540 eV", "doubts": ["Some of these results are doubtful; see the notes after them."], "not_searched": ["The clean face's reaction MoCl₅ → MoCl₅*, with new covalent bonds wasn't searched here."], "whole_molecule": {"held_by": "no bond or hydrogen bond, going by distances", "shortest_distances_Å": {"its Cl to an inhibitor's H": 2.75}, "height_of_its_Mo_above_the_undisturbed_layer's_highest_heavy_atom_Å": 1.3, "bader_charge_of_the_bound_molecule_e": -0.23, "binding_energy_eV": {"r²SCAN+rVV10": -0.68, "rev-vdW-DF2": -0.62, "optB88-vdW": -0.85}, "vibrations": "estimated", "desorption": {"log10_prefactor_per_second_at_400_C": 16.5, "log10_rate_constant_per_second": {"r²SCAN+rVV10": [11.3, 12.5, "at once"], "rev-vdW-DF2": [12.0, 13.0, "at once"], "optB88-vdW": [9.7, 11.3, 12.2], "HSE06-D3(BJ)": [11.5, 12.7, "at once"], "spread": [2.3, 1.7, null]}}}, "fastest_reaction_by_r²SCAN+rVV10_at_400_C": {"equation": "N–H* + MoCl₅ → N–MoCl₄* + HCl", "sort": "exchange of its Cl with the face's N–H", "lengths_at_its_top_Å": {"Mo–Cl, parting": 2.68, "Mo–N, forming": 1.97}, "reaction_energy_with_the_by_product_in_the_gas_eV": {"r²SCAN+rVV10": 0.07, "rev-vdW-DF2": 0.18, "optB88-vdW": -0.08, "HSE06-D3(BJ)": -0.22, "spread": "0.40 eV"}, "desorption_barrier_of_the_by_product_eV": "The products lie under 0.1 eV higher apart than where the path ended, which may be a strained state.", "vibrations": "from the clean face and estimated", "log10_prefactor_per_second_at_400_C": 10.7}, "other_reactions": [{"equation": "[C₇H₅O₂]* + MoCl₅ → Cl* + [C₇H₅O₂]MoCl₄, where the inhibitor's group is in square brackets", "r²SCAN+rVV10": {"reaction_energy_with_the_by_product_in_the_gas_eV": 0.17}}], "notes_on_the_results": {"doubts": ["D3's coefficients for Mo switch near these structures, by a step of about 0.13 eV for each such atom, so HSE06-D3(BJ)'s values are less sure."]}}}, "comparison": {"about": "These are calculated steps on ideal slabs, and no forecast of whether or where a film grows, even where the methods agree. A rule that we built on such steps called 22 of 50 published cases of selective deposition rightly (44%), where always saying “no selectivity” gets 25. What follows comes from the same states as the rates above. The precursor's uptake is how often an empty site gains it for at least a second. Where the bound molecule stays that long, every collision is assumed to count, less any that a calculated saddle before that state turns back. Otherwise it's the collisions times the chance of its likeliest reaction that leaves its central atom there. It has a range where a product can fall back or carry that atom off, or where the whole molecule, if it ignored its neighbours, would fill most sites but leaves within a second, as the further step that uses that state up takes a second or no time. Where r²SCAN+rVV10 has a by-product leave within that second, its calculated exit is the further step, and gives no range. By our own criterion the inhibitor stays where a lone molecule takes the layer's form within 100 s at 100 Pa, and then can't return to the gas within a second. A form that loses an H to a metal, or an acidic one to a bare metallic nitride's N or a metal's adsorbed O (whose hop to the metal is assumed), stays instead unless it's over 0.2 eV uphill in free energy, with that H adsorbed or gone as H₂ at 0.1 Pa, and always where we lack the H's energy. The layer is then taken to be complete, unless heat removes one of its molecules, or takes one over the top of a scission on a metal (other than a β hydrogen's), within a second, which may only thin it, and the precursor then has no rate. Nor has it where a form that wouldn't last crosses such a top, or loses one of two fragments other than H, sooner than it returns to the gas. Otherwise, where no form stays the surface is taken to be clean, though a few molecules may still break there, and where only another form does, whose layer wasn't calculated, the precursor has no rate. A layer is full by our own cut-off on what a further molecule gains, and a missing molecule's site is as it was before the inhibitor came. Further bonds, cross-links and reactions of a molecule's leftover ligands are left out, and only a few sorts of loss were searched. A form that has given off a by-product is assumed not to return, though on a hydroxylated oxide it might, by taking a neighbouring OH's proton.", "the_inhibitor's_fate": {"Mo(110)": {"note": "These leave out its decomposition, which has no calculated rate.", "r²SCAN+rVV10": ["stays unless it decomposes", "stays unless it decomposes", "stays unless it decomposes"], "rev-vdW-DF2": ["stays unless it decomposes", "stays unless it decomposes", "stays unless it decomposes"], "optB88-vdW": ["stays unless it decomposes", "stays unless it decomposes", "stays unless it decomposes"]}, "Si₃N₄": {"r²SCAN+rVV10": ["stays", "stays", "stays"], "rev-vdW-DF2": ["stays", "stays", "stays"], "optB88-vdW": ["stays", "stays", "stays"], "HSE06-D3(BJ)": ["stays", "stays", "stays"], "ωB97M-V": ["stays", "stays", "stays"]}}, "log10_of_the_precursor's_uptake_on_Mo(110)_over_that_on_Si₃N₄": {"without the inhibitor": {"r²SCAN+rVV10": [0.0, 0.1, 0.5], "rev-vdW-DF2": [0.0, 0.5, "0.4 to 1.4"], "optB88-vdW": [0.0, 0.0]}}, "at_400_C": {"the inhibitor": "By r²SCAN+rVV10, on Mo(110) the inhibitor stays unless it decomposes, and on Si₃N₄ it stays. On Mo(110) one more molecule would still lower the free energy, by up to 0.9 eV, so a real layer is probably denser, and may block better. On Mo(110) no rate is given for the layer's loss by heat or H₂. On Si₃N₄ no rate is given for the layer's loss by H₂. The film's own surface is like Mo(110), so in this model further doses of the inhibitor would fare on the film as they do there.", "without the inhibitor": "By r²SCAN+rVV10, on Mo(110) the precursor binds by 6.8 eV and stays, and is assumed to be taken up at every collision, which is an upper limit, as any barrier on its way in is left out. On Si₃N₄ the precursor is taken up by reacting (N–H* + MoCl₅ → N–MoCl₄* + HCl), at about 10^4 s⁻¹. On Si₃N₄ that uptake is an empty site's, but most sites hold the whole molecule, and so react at about 10^2 s⁻¹. Its calculated uptake is within tenfold on the two by all 3 methods. It's over 1 s⁻¹ on both by all 3 methods."}}, "run_times": {"about": "Measured hours of all the calculations that this pair draws on, most of which other records share. A card is a GPU.", "programs": ["dft", "dft", "PET-MAD-S 1.6.0", "simple-dftd3 1.7"], "r²SCAN+rVV10": {"core_hours": 1139.47}, "rev-vdW-DF2": {"core_hours": 131.34}, "optB88-vdW": {"core_hours": 119.46}, "HSE06-D3(BJ)": {"core_hours": 89.33, "card_hours": 0.07}, "ωB97M-V": {"core_hours": 108.23, "card_hours": 0.01}, "searches, and other runs": {"core_hours": 406.88, "card_hours": 0.24}}}